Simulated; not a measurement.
{"formula": "IrPtSn4", "space_group": "P4/mmm", "property": "relaxed structure and formation energy", "method": {"name": "r²SCAN", "program": "our DFT code", "known_error": "On alloys and other crystals with few anions or none in our tests, it missed measured formation enthalpies by 0.05 eV per atom and volumes by 1.5% on average. Its competing phases and elements may have used any of our builds. Put on one zero, their energies agreed within 0.13 meV per atom in nine of ten, but about one magnetic run in fifty ended in another state."}, "notes": ["A learned potential took the relaxation's first steps, and DFT finished it. No distortion of lower symmetry was looked for, except any that an order of spins or orbitals brings, so the crystal may be unstable against one.", "The values with spin–orbit coupling rest on a further run, with no atom moved. All the others leave it out. In our tests on six compounds, our DFT code and VASP differed by 0.01 eV per atom on average in the coupling's effect on the formation energy.", "The hull is built from a list of measured and predicted phases of these elements, in the same method. Most of those were relaxed by a learned potential and then loosely by DFT, which in a few left the potential's cell as it was.", "In our tests the cohesive energies of 22 transition metals missed by 0.4 eV per atom on average, and a compound carries its elements' errors in proportion.", "The states at the Fermi level are averaged over about 0.1 eV.", "The formation energy is relative to fcc Ir, fcc Pt and grey Sn.", "Our list of phases has no other structure of this formula, so none was compared.", "r²SCAN puts grey tin, the reference for Sn, about 0.1 eV per atom too far below white tin, the metal (against the real difference in Mehl et al., arXiv:2010.07168). So a metal's formation energy can be about 0.1 eV too high for each Sn atom, as our fit to measured intermetallics also finds, with a wide scatter. That changes its energy above the hull only where elemental Sn is a competing phase."], "values": {"formation_energy_eV_per_atom": -0.391, "energy_above_hull_meV_per_atom": 0, "cohesive_energy_eV_per_atom": 4.7, "band_gap_eV": 0.0, "states_at_fermi_level_per_eV_per_atom": 0.22, "unenhanced_sommerfeld_coefficient_mJ_per_K2_per_mol_of_atoms": 0.51, "density_g_per_cm3": 10.87, "volume_Å3_per_atom": 21.95, "magnetic_order": "none", "formation_energy_with_spin_orbit_eV_per_atom": -0.374, "band_gap_with_spin_orbit_eV": 0.0, "states_at_fermi_level_with_spin_orbit_per_eV_per_atom": 0.22, "dimensions_of_bonding": 3, "is_polar": false, "nearest_neighbours_Å": {"Ir–Sn": 2.76, "Pt–Sn": 2.79}, "neighbours": {"Ir": "8 Sn at 2.76 Å [cube]", "Pt": "8 Sn at 2.79 Å [cube]", "Sn": "2 Ir at 2.76 Å, 2 Pt at 2.79 Å and 6 Sn (1 at 3.16, 4 at 3.20 and 1 at 3.27 Å)"}, "lowest_mixture_of_other_formulas": [{"formula": "IrSn2", "space_group": "Fm-3m", "share_of_atoms": 0.5, "formation_energy_eV_per_atom": -0.298, "structure_is_from": "the Materials Project"}, {"formula": "PtSn2", "space_group": "Fm-3m", "share_of_atoms": 0.5, "formation_energy_eV_per_atom": -0.438, "structure_is_from": "the Materials Project"}], "energy_above_that_mixture_meV_per_atom": -23}, "structure": {"cell": {"a": 4.528, "c": 6.425}, "sites": [["Ir", "1a", 0, 0, 0], ["Pt", "1d", 0.5, 0.5, 0.5], ["Sn", "4i", 0, 0.5, 0.2459]], "relaxed_in": "r²SCAN", "before_relaxation": {"source": "a calculated one from the Open Quantum Materials Database", "space_group": "P4/mmm", "cell": {"a": 4.576, "c": 6.47}, "sites": [["Ir", "1a", 0, 0, 0], ["Pt", "1d", 0.5, 0.5, 0.5], ["Sn", "4i", 0, 0.5, 0.2464]]}}, "notes_on_the_results": {"notes": ["The relaxed crystal is itself among the listed phases, one from OQMD.", "No lower state came from starting with parallel spins."]}, "run_times": {"relaxation_and_ground_state": ["The learned potential PET-MAD, first guess at the structure, which DFT may not use (6 atoms): 10 s on 4 vCPUs (Intel Xeon).", "Our DFT code, r²SCAN single point, 5 runs (6 atoms): from 6 s (256 k-points, light settings) to 10 s (640 k-points) on 4 vCPUs, summing to 41 s.", "Our DFT code, r²SCAN relaxation (6 atoms, 256 k-points, 4 steps): 14 s on 4 vCPUs (Intel Xeon).", "Our DFT code, r²SCAN relaxation (6 atoms, 640 k-points, 4 steps): 7 s on 16 vCPUs (AMD EPYC).", "Our DFT code, r²SCAN single point with band energies (6 atoms, 360 k-points, bands at 160 k-points): 9 s on 4 vCPUs (AMD EPYC).", "Our DFT code, r²SCAN single point with density of states (6 atoms, 245 k-points, 1,960-point k-mesh for the density of states): 10 s on 4 vCPUs (AMD EPYC).", "Our DFT code, r²SCAN+SOC single point with density of states (6 atoms, 245 k-points, 1,960-point k-mesh for the density of states): 15 s on 16 vCPUs (AMD EPYC).", "Together these used 11 vCPU-minutes."]}}